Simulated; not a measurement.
{"formula": "Fe2NiPt", "space_group": "I4/mmm", "property": "relaxed structure and formation energy", "method": {"name": "r²SCAN", "program": "dft", "known_error": "On magnetic metals in our tests, it missed measured formation enthalpies by 0.08 eV per atom and volumes by 2% on average. Its competing phases and elements may have used any of our builds. Put on one zero, their energies agreed within 0.13 meV per atom in nine of ten, but about one magnetic run in fifty ended in another state."}, "notes": ["A learned potential took the relaxation's first steps, and DFT finished it. No distortion of lower symmetry was looked for, except any that an order of spins or orbitals brings, so the crystal may be unstable against one.", "The values with spin–orbit coupling rest on a further run, with no atom moved and the spins started along c. All the others leave it out.", "The hull is built from a list of measured and predicted phases of these elements, in the same method. Most of those were relaxed by a learned potential and then loosely by DFT, which in a few left the potential's cell as it was.", "In our tests the cohesive energies of 22 transition metals missed by 0.4 eV per atom on average, and a compound carries its elements' errors in proportion.", "The states at the Fermi level are averaged over about 0.1 eV.", "The formation energy is relative to ferromagnetic bcc Fe, ferromagnetic fcc Ni and fcc Pt.", "r²SCAN puts the magnetic metals Cr, Fe and Co too low in energy beside many of their compounds, so one that has been made can seem unstable, most of all where that element is among its competing phases. In our tests, the formation energies of CoSb, Co₂P, Zr₂Co, HfCo₂, FeGe, FeSi and Cr₃Si lay about 0.1 to 0.2 eV per atom above measured ones, but those of Pt's alloys with Cr or Fe (CrPt₃, FePt, FePt₃ and Fe₃Pt) lay about as far below.", "r²SCAN can give a metal moments that are too large, or that the real one lacks, and can choose the wrong order."], "values": {"formation_energy_eV_per_atom": -0.239, "energy_above_hull_meV_per_atom": 7, "cohesive_energy_eV_per_atom": 5.15, "band_gap_eV": 0.0, "states_at_fermi_level_per_eV_per_atom": 0.61, "unenhanced_sommerfeld_coefficient_mJ_per_K2_per_mol_of_atoms": 1.44, "density_g_per_cm3": 12.04, "volume_Å3_per_atom": 12.6, "magnetic_order": "ferromagnetic", "kind_of_order_is_decided_in_this_method": true, "net_moment_μB_per_formula_unit": 7.08, "formation_energy_with_spin_orbit_eV_per_atom": -0.235, "band_gap_with_spin_orbit_eV": 0.0, "states_at_fermi_level_with_spin_orbit_per_eV_per_atom": 0.63, "dimensions_of_bonding": 3, "is_polar": false, "nearest_neighbours_Å": {"Fe–Fe": 2.61, "Ni–Pt": 2.61}, "neighbours": {"Fe": "4 Fe at 2.61 Å, 4 Ni at 2.61 Å and 4 Pt at 2.61 Å [cuboctahedron]", "Ni": "4 Pt at 2.61 Å and 8 Fe at 2.61 Å [cuboctahedron]", "Pt": "4 Ni at 2.61 Å and 8 Fe at 2.61 Å [cuboctahedron]"}, "shortest_distances_of_other_pairs_Å": {"Ni–Ni": 3.69, "Pt–Pt": 3.69}, "lowest_mixture_of_other_formulas": [{"formula": "Fe3Ni3Pt2", "space_group": "Pmmm", "share_of_atoms": 0.667, "formation_energy_eV_per_atom": -0.244, "structure_is_from": "the Materials Project"}, {"formula": "Fe3Pt", "space_group": "Pm-3n", "share_of_atoms": 0.333, "formation_energy_eV_per_atom": -0.207, "structure_is_from": "Alexandria"}], "energy_above_that_mixture_meV_per_atom": -7}, "structure": {"cell": {"a": 3.691, "c": 7.397}, "sites": [["Fe", "4d", 0, 0.5, 0.25], ["Ni", "2a", 0, 0, 0], ["Pt", "2b", 0, 0, 0.5]], "relaxed_in": "r²SCAN", "before_relaxation": {"source": "a calculated one from the Alexandria database", "space_group": "I4/mmm", "cell": {"a": 3.7, "c": 7.441}, "sites": [["Fe", "4d", 0, 0.5, 0.25], ["Ni", "2a", 0, 0, 0], ["Pt", "2b", 0, 0, 0.5]]}}, "notes_on_the_results": {"notes": ["The crystal lies 7 meV per atom above another structure of this formula, one from Alexandria in space group P4/mmm. That structure has a formation energy of −0.246 eV per atom and 12.6 Å³ per atom, and is listed with 4 atoms in its primitive cell. On its own mesh of k-points, that structure's gap is zero in r²SCAN.", "The Fe₃Pt in the mixture lies 52 meV per atom below a measured form, which is in space group Pm-3m (COD 1523353)."]}, "run_times": {"relaxation_and_ground_state": ["The learned potential PET-OMat, first guess at the structure, which DFT may not use (4 atoms): 11 s on 4 vCPUs (AMD EPYC).", "r²SCAN single point, 15 runs: from 5 s (4 atoms, 600 k-points, light settings) to 29 s (8 atoms, 968 k-points, spin-polarised) on 4 vCPUs (AMD EPYC), summing to 3.2 min.", "r²SCAN single point (16 atoms, 216 k-points, spin-polarised, light settings): 17 s on 16 vCPUs (AMD EPYC).", "r²SCAN relaxation (4 atoms, 800 k-points, spin-polarised, 6 steps): 16 s on 4 vCPUs (AMD EPYC).", "r²SCAN relaxation, 3 runs (spin-polarised): from 11 s (8 atoms, 384 k-points, 5 steps) to 19 s (8 atoms, 968 k-points, 4 steps) on 16 vCPUs, summing to 43 s.", "r²SCAN relaxation (8 atoms, 384 k-points, spin-polarised, 9 steps): 65 s on 16 vCPUs (AMD EPYC).", "r²SCAN single point with band energies (4 atoms, 4,500 k-points, bands at 336 k-points, spin-polarised): 13 s on 16 vCPUs (AMD EPYC).", "r²SCAN single point with density of states (4 atoms, 3,456 k-points, spin-polarised): 10 s on 16 vCPUs (AMD EPYC).", "r²SCAN+SOC single point with density of states (4 atoms, 3,456 k-points): 21 s on 16 vCPUs (AMD EPYC).", "Together these used 60 vCPU-minutes."]}}